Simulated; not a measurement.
{"property": "capture of carriers at a defect's level", "host": "Hf₀.₅Zr₀.₅O₂ in hafnia's polar orthorhombic form, with Hf and Zr in alternate (001) planes", "formula": "HfZrO4", "space_group": "Pc", "defect": "Sc on a site of Hf next to Y on a site of Zr", "symbol": "Sc_Hf–Y_Zr", "level": "(+2/+1)", "series": ["Capture at the levels of Sc_Hf–Y_Zr in Hf₀.₅Zr₀.₅O₂ in hafnia's polar orthorhombic form, with Hf and Zr in alternate (001) planes", "Capture at the (+2/+1) level of Sc_Hf in Hf₀.₅Zr₀.₅O₂ in hafnia's polar orthorhombic form, with Hf and Zr in alternate (001) planes, alone and with a neighbouring defect", "Capture at the (+2/+1) level of Y_Zr in Hf₀.₅Zr₀.₅O₂ in hafnia's polar orthorhombic form, with Hf and Zr in alternate (001) planes, alone and with a neighbouring defect"], "method": "Every value is calculated by DFT, and not measured, in our plane-wave PAW DFT code. Each is under its method's name: the screened hybrid HSE06; DD-r²SCAN, which is r²SCAN with a share of 1/ε∞ = 0.205 of unscreened exact exchange; the middle-range hybrid HISS; or plain r²SCAN, whose gap is too narrow. The cell has 144 sites, on r²SCAN's lattice, with one mean-value k-point and smooth cutoffs centred on 510 eV (HSE06 and HISS) and 540 eV (DD-r²SCAN and r²SCAN). Each charge's start came from a search of many sites, shapes and spins in r²SCAN and HSE06, on an earlier build. HSE06 relaxed those starts. To find two states that a downhill path joins, one charge's structure is then given the other charge and relaxed. Each method relaxed both states at those spins, and followed each along the line through the minima, with closed shells kept unpolarised. Lower electronic states were searched for at both minima's structures, and not at the other points. The points take a looser SCF tolerance than the default, which moved a test's energy by under 0.2 meV. Where the carrier leaves its orbital on the defect, the difference of the two curves is extended as a straight line. Levels have Kumagai and Oba's correction (Phys. Rev. B 89, 195205), and count from that method's own band edges. The ions beyond the cell are added, as a second vibration that a point charge displaces, to the relaxation energies, Huang–Rhys factors, light, barriers and cross-sections. Cross-sections follow Alkauskas, Yan and Van de Walle (Phys. Rev. B 90, 075202), on each method's anharmonic curves. All take HSE06's electron–phonon coupling with the bands within 26 meV of the edge, uncorrected for the cell's charge, and a point charge's Sommerfeld factor at HSE06's harmonic mean mass. That analysis is by our own code. There is no spin–orbit coupling, dispersion term, vibrational entropy or narrowing of the gap by vibrations.", "lab_check": {"result": "This kind missed most of the marks that were set before it was compared with measurements. Only its levels passed. The figures are HSE06's, mostly for Si, Ge and GaN, and no gate oxide or silicon nitride was checked.", "levels": "Passed in HSE06 and DD-r²SCAN, and missed in the other two. 55 of 57 were found, and missed by 0.13 eV on average (10% of the gap), and by up to 0.67. DD-r²SCAN's missed by 0.13, HISS's by 0.18 and r²SCAN's by 0.28. Differences within a host missed by 0.14 eV, which is 90% of their mean size, though those over 0.2 eV had the right sign in 93% of pairs. The only three in oxides (Ga₂O₃ and ZnO) were all about 0.4 eV too shallow (34 to 71% of their depth). HSE06's gaps of GaN and AlN are 8% too narrow, and the other hybrids' 5 to 16% too wide. Oxides' gaps may be further off.", "relaxation_energies": "Missed. 20 were too large by 0.17 eV on average (53% of the measured mean), as an offset and not a factor, and the other hybrids' were larger still. In GaN about 0.07 eV of that comes from how the measured ones are defined. Changes within a host were good to 28%, and those over 0.1 eV had the right sign in 96% of pairs. Ten phonon energies were 37% too low, largely as they leave out the ions beyond the cell.", "light": "Missed. All 16 energies were too low, by 0.45 eV on average (17%; DD-r²SCAN's missed by 12% and HISS's by 11%) and by up to 1.3 in ZnO, though changes over 0.2 eV within a host all had the right sign. Ten widths in GaN were within 11% on average, but their order was unreliable.", "cross_sections": "Missed badly. 30 of 44 got a value. The 16 that release under three times their relaxation energy were off by a median factor of 10, and by up to 10⁵. The other 14 were off by a median factor of about 6,000, and by up to 10¹⁰ or more, nearly all too low, as were all 7 at attractive centres.", "barriers": "Missed. The cross-sections' own had a value for only 11, which missed by 0.02 eV on average, or as much as their size. Of the 16 classical barriers on the curves, 8 were under 0.1 eV, and the rest were 0.12 to 2.3 eV. So a high barrier or a small cross-section here doesn't show that the real capture is slow."}, "known_error": "A random sample, of 69 levels of 25 defects, was repeated in HSE06 in a cell about twice as large, at one k-point. In gaps over 2 eV the levels moved by 0.3% of the gap on average, the relaxation energies by 1.5% of their mean and the barriers by 5% of theirs. In narrower gaps those were 1.3%, 7% and 27%, the last mostly in a few cases. Cross-sections typically moved under twofold, but at worst by over 10⁵ (in Ge). By the later, fuller set of those repeats, about one in nine distances between the minima, and one in seven Huang–Rhys factors, moved by 10% or more. Searching 26 crossings in all coordinates changed their barriers by about 20% of their mean, and lowered 5 by over 0.1 eV. In a small cell, VASP's HSE06 repeated 172 sums of the two relaxation energies to 0.3% of their mean in the wider gaps, and to 0.5% in the narrower. In one more it ended in another electronic state, and was 55% higher. A barrier that rests on an extended curve is rough. Searching 61 defects again, with three times the random moves, found a lower state at 7 of their 183 stable charges (4%).", "definitions": "Q is the mass-weighted distance along the straight line from the higher charge's minimum (x = 0) to the lower's (x = 1). A charge's relaxation energy is its energy at the other's structure above its own minimum. Its phonon energy is from the cell's curvature along Q about that minimum, and its Huang–Rhys factor counts the phonons in its relaxation. A barrier on the curves is the least classical energy at which the two states meet, with the carrier at its band's edge. Tunnelling or a crossing off the line can make a real activation energy far lower, and a repulsive centre's field adds to it. Marcus's is (released − λ)²/4λ, for the mean relaxation energy λ, where the two are within twofold. A capture is inverted if it releases more than the final charge's relaxation energy. Light's energies are vertical ones, between the level and that band's edge. They're given where they lie in the gap and both charges keep the carrier on the defect, and don't show that it glows. A width is at half height, for a Gaussian. It takes one vibration along the line for all those in the cell, and so is narrower than they would give wherever soft and stiff ones both take part. A cross-section is for direct capture by many phonons alone, into one final structure, and is the coefficient over √(3kT/m), with the density-of-states mass. It leaves out capture through excited or hydrogen-like states, other vibrations, Auger capture and light, so a real one can be far larger. The carrier is taken to be in its band, though many oxides trap holes by themselves. A host's atom between the sites, with an empty site beside it, has sometimes just swung aside by about 1 Å, with its bonds whole. A small v is a vacancy.", "notes_with_values_in_HSE06_unless_they_name_another_method": ["In this host HSE06 traps a hole with no defect, about 0.35 eV from its band's edge. So a defect binds one only by as much as its level is deeper than that.", "Some of these results are doubtful; see the notes after them."], "band_gap_eV": {"HSE06": 5.62, "DD-r²SCAN": 6.33, "HISS": 6.49, "r²SCAN": 4.47}, "level_above_valence_band_eV": {"HSE06": 0.43, "DD-r²SCAN": 0.82, "HISS": 0.93, "r²SCAN": -0.16}, "distance_between_the_minima_u½Å": {"HSE06": 3.14, "DD-r²SCAN": 3.32, "HISS": 3.46, "r²SCAN": 2.56}, "longest_move_of_an_atom_Å": {"HSE06": 0.16, "DD-r²SCAN": 0.17, "HISS": 0.18, "r²SCAN": 0.14}, "part_of_each_relaxation_energy_from_ions_beyond_the_cell_eV": 0.29, "states": [{"charge": 2, "net_spin_μB": 2, "structure_in_HSE06": "One Sc lies on a 7-fold site of Hf, with 7 O at 2.06 to 2.18 Å. One Y lies on a 7-fold site of Zr, with 7 O at 2.19 to 2.39 Å. Those two atoms are 3.90 Å apart. Of the host's other atoms, these have drawn together: O–O from 2.73 to 1.44 Å. Of the host's other atoms, these have drawn apart: Zr–O from 2.16 to 3.29 Å.", "relaxation_is_a_rough_one_from_an_extended_curve_in": "HSE06, DD-r²SCAN and r²SCAN", "relaxation_energy_eV": {"HSE06": 1.02, "DD-r²SCAN": 1.16, "HISS": 1.32, "r²SCAN": 0.65}, "phonon_energy_meV": {"HSE06": 27, "DD-r²SCAN": 27, "HISS": 27, "r²SCAN": 22}, "Huang_Rhys_factor": {"HSE06": 31.0, "DD-r²SCAN": 36.0, "HISS": 41.0, "r²SCAN": 20.0}}, {"charge": 1, "net_spin_μB": 1, "structure_in_HSE06": "One Sc lies on a 7-fold site of Hf, with 7 O at 2.07 to 2.18 Å. One Y lies on a 7-fold site of Zr, with 7 O at 2.19 to 2.37 Å. Those two atoms are 3.96 Å apart. Of the host's other atoms, these have drawn together: O–O from 2.73 to 1.44 Å. Of the host's other atoms, these have drawn apart: Zr–O from 2.16 to 3.30 Å.", "relaxation_energy_eV": {"HSE06": 1.34, "DD-r²SCAN": 1.37, "HISS": 1.46, "r²SCAN": 0.85}, "phonon_energy_meV": {"HSE06": 30, "DD-r²SCAN": 30, "HISS": 30, "r²SCAN": 30}, "Huang_Rhys_factor": {"HSE06": 38.0, "DD-r²SCAN": 40.0, "HISS": 43.0, "r²SCAN": 22.0}}], "electron_capture": {"reaction": "Sc_Hf–Y_Zr(+2) + e⁻ → Sc_Hf–Y_Zr(+1)", "centre": "attractive", "energy_released_eV": {"HSE06": 5.18, "DD-r²SCAN": 5.51, "HISS": 5.57, "r²SCAN": 4.62}, "barrier_rests_on_an_extended_curve_in": "HSE06, DD-r²SCAN, HISS and r²SCAN", "barrier_on_the_curves_eV": {"HSE06": "over 2.5", "DD-r²SCAN": "over 2.5", "HISS": "over 2.5", "r²SCAN": "over 2.5"}, "Marcus's_barrier_eV": {"HSE06": "over 2.5", "DD-r²SCAN": "over 2.5", "HISS": "over 2.5", "r²SCAN": "over 2.5"}, "emitted_light_eV": {"HSE06": 3.84, "DD-r²SCAN": 4.13, "HISS": 4.11, "r²SCAN": 3.77}, "its_width_at_0_K_eV": {"HSE06": 0.57, "DD-r²SCAN": 0.55, "HISS": 0.56, "r²SCAN": 0.42}, "doubts_on_the_cross_section": "In HSE06 the capture releases over three times its relaxation energy, where one vibration gives far too little, and other routes usually take over. The coupling along the line is very weak, as it is where symmetry forbids it, so other vibrations, or a band just past the edge, may carry the capture. An attractive centre often captures much faster through its hydrogen-like states.", "direct_multiphonon_cross_section_at_300_K_cm²": {"HSE06": "under 1e-24", "DD-r²SCAN": "under 1e-24", "HISS": "under 1e-24", "r²SCAN": "under 1e-24"}, "in_HSE06": {"coupling_eV_per_u½Å": 0.0028, "coupling_taken_at": "Sc_Hf–Y_Zr(+2)", "Sommerfeld_factor_at_300_K": 18.0}}, "hole_capture": {"reaction": "Sc_Hf–Y_Zr(+1) + h⁺ → Sc_Hf–Y_Zr(+2)", "centre": "repulsive", "energy_released_eV": {"HSE06": 0.43, "DD-r²SCAN": 0.82, "HISS": 0.93, "r²SCAN": -0.16}, "barrier_rests_on_an_extended_curve_in": "DD-r²SCAN and r²SCAN", "barrier_on_the_curves_eV": {"DD-r²SCAN": 0.03, "HISS": 0.04}, "Marcus's_barrier_eV": {"HSE06": 0.12, "DD-r²SCAN": 0.04, "HISS": 0.04, "r²SCAN": 0.27}, "absorbed_light_that_frees_the_carrier_eV": {"HSE06": 1.78, "DD-r²SCAN": 2.2, "HISS": 2.38, "r²SCAN": 0.7}, "direct_multiphonon_cross_section_at_300_K_cm²": {"HSE06": 1.8e-17, "DD-r²SCAN": 3.3e-16, "HISS": 2.5e-16, "r²SCAN": 1.1e-20}, "its_range_among_the_hybrids_in_decades": 1.3, "in_HSE06": {"coupling_eV_per_u½Å": 0.04, "coupling_taken_at": "Sc_Hf–Y_Zr(+2)", "Sommerfeld_factor_at_300_K": 0.016, "coefficient_at_300_K_cm³_per_s": 1.3e-10, "cross_section_cm²": {"150 K": 1.3e-18, "450 K": 6.5e-17}, "its_activation_energy_near_300_K_eV": 0.09}}, "agreement_between_methods": {"the_level_lies": {"in the gap's lower half": "HSE06, DD-r²SCAN and HISS", "outside the gap": "r²SCAN"}, "the_lower_barrier_on_the_curves_is": {"the hole's": "HSE06, DD-r²SCAN, HISS and r²SCAN"}, "the_electron's_capture_is": {"inverted": "HSE06, DD-r²SCAN, HISS and r²SCAN"}, "the_hole's_capture_is": {"not inverted": "HSE06, DD-r²SCAN, HISS and r²SCAN"}, "range_of_λ_among_the_hybrids_as_percent_of_its_mean": 16}, "atoms_in_HSE06": {"orbital_that_takes_the_carrier": "By Löwdin's projections at x = 0.5 and one k-point, which can make like atoms differ, it has 53% on O13 (mostly p), 21% on O15 (mostly p) and 6% on O14 (mostly p), and 7% on the half of the atoms that is furthest from the defect.", "bonds_and_near_distances_that_change_most_Å_from_+2_to_+1": ["O13–O15 2.41 → 2.69", "O15–Hf3 2.300 → 2.142", "O13–Hf2 2.129 → 2.005", "O13–Y1 2.386 → 2.275", "Hf2–O17 2.134 → 2.243", "O13–Hf1 2.190 → 2.087", "Hf1–O16 2.044 → 2.116"], "columns": "atom | place at x = 0, in Å from the defect's middle | move to x = 1, in Å | moments at x = 0 and 1, in μB | Bader charges likewise", "nearest_atoms": ["Sc1 | 1.45 -0.05 -1.30 | 0.01 0.00 0.00 | 0.00 0.00 | 2.18 2.17", "Y1 | -1.45 0.05 1.30 | 0.00 0.03 0.07 | 0.01 0.00 | 2.28 2.28", "O1 | 2.58 -1.31 -2.48 | 0.00 0.00 -0.01 | 0.00 0.00 | -1.38 -1.39", "O2 | 0.15 -1.00 0.01 | 0.01 0.00 0.01 | 0.00 0.00 | -1.37 -1.37", "O3 | 2.78 -1.02 0.09 | 0.00 0.00 0.00 | 0.00 0.00 | -1.39 -1.39", "O4 | -0.12 -0.90 -2.52 | 0.00 0.01 0.01 | 0.02 0.02 | -1.37 -1.37", "O5 | 0.52 1.73 -2.10 | 0.00 0.00 0.00 | 0.76 0.75 | -0.85 -0.85", "O6 | 3.12 1.19 -1.94 | 0.00 0.00 -0.01 | 0.04 0.04 | -1.35 -1.36", "O7 | 1.15 1.42 0.28 | 0.00 0.01 0.00 | 0.03 0.03 | -0.70 -0.70", "O8 | -0.02 -0.89 2.67 | 0.03 -0.01 0.00 | 0.01 0.00 | -1.40 -1.40", "O9 | -2.61 -1.31 0.00 | 0.01 0.02 0.01 | 0.00 0.00 | -1.40 -1.40", "O10 | -3.15 1.25 0.48 | -0.03 0.00 0.02 | 0.01 0.00 | -1.37 -1.38", "O11 | -0.26 1.73 0.40 | 0.00 0.00 0.01 | 0.00 0.00 | -0.77 -0.77", "O12 | -2.74 -1.25 2.66 | 0.00 -0.03 0.00 | 0.00 0.00 | -1.39 -1.39", "O13 | -2.17 1.28 3.21 | 0.10 -0.10 0.05 | 0.66 0.00 | -0.95 -1.39", "O14 | 0.46 1.82 3.09 | 0.10 0.02 0.01 | 0.04 0.00 | -1.37 -1.39", "Hf1 | -3.82 0.04 3.94 | 0.06 0.10 -0.04 | 0.00 0.00 | 2.77 2.78", "Hf2 | -1.11 2.98 3.95 | -0.05 -0.13 -0.03 | 0.00 0.00 | 2.78 2.78", "O15 | -4.53 1.77 3.12 | -0.16 0.03 0.01 | 0.21 0.00 | -1.26 -1.38", "O16 | -5.16 -0.89 5.17 | 0.01 0.03 -0.02 | 0.00 0.00 | -1.37 -1.38", "O17 | 0.13 4.22 5.16 | -0.01 -0.01 0.00 | 0.00 0.00 | -1.38 -1.39", "Hf3 | -6.41 2.86 3.89 | 0.00 -0.02 -0.02 | 0.01 0.00 | 2.78 2.78"]}, "curves_in_HSE06": {"columns": "x | Q in u½Å | the cell's energy in eV above its own minimum, of Sc_Hf–Y_Zr(+2) | of Sc_Hf–Y_Zr(+1). Brackets mark a point that the curve leaves out, as one charge's electrons are changing their state there or before it, and a dash one that wasn't obtained.", "points": ["-1.68 | -5.27 | 2.610 | –", "-1.25 | -3.91 | 1.407 | –", "-0.82 | -2.59 | 0.607 | –", "-0.41 | -1.29 | 0.149 | (1.355)", "0.00 | 0.00 | 0.000 | 1.058", "0.25 | 0.78 | 0.052 | 0.600", "0.50 | 1.57 | 0.200 | 0.269", "0.75 | 2.35 | 0.423 | 0.068", "1.00 | 3.14 | (0.630) | 0.000", "1.36 | 4.27 | (0.764) | 0.144", "1.73 | 5.44 | – | 0.606", "2.11 | 6.61 | – | 1.408", "2.49 | 7.82 | – | 2.610"]}, "host_crystal": {"primitive_cell_Å": ["0.0000 5.0511 0.0000", "-0.0077 0.0000 5.0781", "5.2654 0.0000 -0.0080"], "supercell_matrix": [[-2, 1, -1], [1, -2, -1], [-1, -2, 1]], "nearest_image_Å": 12.5, "means_over_directions_in_r²SCAN": {"optical_permittivity": 4.88, "static_permittivity": 23.6, "mean_longitudinal_optical_phonon_meV": 83}, "masses_of_one_band_and_valley_in_HSE06": {"electron": {"density_of_states": 1.8, "harmonic_mean": 1.8}, "hole": {"density_of_states": 2.5, "harmonic_mean": 1.7}}}, "notes_on_the_results": {"notes_with_values_in_HSE06_unless_they_name_another_method": ["In r²SCAN the level lies outside the gap, so one of the two charges would give up its carrier to a band.", "With no defect, this host traps two holes in HSE06 as an O–O bond, and this level is little deeper than that, if at all. "]}, "run_times": ["HSE06 relaxation and search for lower electronic states in our DFT code, 3 runs (144 atoms): 35 to 53 s each on one H100.", "HSE06 in our DFT code: both charges' relaxations, the points of both curves, and the searches for lower electronic states (144 atoms): 256 s on one H100.", "HSE06 relaxation of the perfect supercell, and band edges in the primitive cell, in our DFT code (144 atoms): 24 s on one H200.", "HSE06 electron–phonon couplings with the band edges in our DFT code (144 atoms): 116 s on one H100.", "DD-r²SCAN in our DFT code: both charges' relaxations, the points of both curves, and the searches for lower electronic states (144 atoms): 313 s on one H100.", "DD-r²SCAN relaxation of the perfect supercell, and band edges in the primitive cell, in our DFT code (144 atoms): 24 s on one H200.", "HISS in our DFT code: both charges' relaxations, the points of both curves, and the searches for lower electronic states (144 atoms): 440 s on one H100.", "HISS relaxation of the perfect supercell, and band edges in the primitive cell, in our DFT code (144 atoms): 34 s on one H200.", "r²SCAN in our DFT code: both charges' relaxations, the points of both curves, and the searches for lower electronic states (144 atoms): 1,662 s on 32 vCPUs (AMD EPYC 9755).", "r²SCAN relaxation of the perfect supercell, and band edges in the primitive cell, in our DFT code (144 atoms): 17 s on 32 vCPUs (AMD EPYC)."]}